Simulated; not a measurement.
{"series": "Interstitial F at the dislocations of AlP", "what_changes": "the dislocation", "about": "These values are gathered from the members' own records, and the series may have further members that aren't given here. A pair of members is compared in the methods that have both. The methods disagree on it if two put it in opposite orders, each by more than any stated margin, and it's otherwise too close to tell if one is within that margin. Signs are counted likewise. A percentage is null where the mean size is within the margin. Agreement between methods doesn't show that they're right.", "quantities": [{"quantity": "the binding energy at the best place found, with the Fermi level at mid-gap unless a note says otherwise, in eV (positive for attraction)", "methods_and_checks": ["Plane-wave PAW DFT, on periodic arrays of dislocations 1 to 4 nm apart. r²SCAN relaxed the structures, and the other methods are single points. This kind of calculation missed its small check against measurements. In Si, r²SCAN binds neutral O 44% and neutral B 90% more strongly than measured, and neutral Au 53% more weakly, though measurements average over sites. A weaker check of sites, mostly against images of nitride alloys, passed with 9 of 10: in eight cases in GaN, AlN and diamond (four from one experiment) r²SCAN puts the solute on the observed side of the core, as its size alone would, and in GaN it picks the dislocation that gathers more Al, but not the one that gathers more Mg. Binding energies in other hosts, and the charge levels, are unchecked."], "members": [{"member": "30° Shockley partial (Al core)", "note": "Its charge is +1 at the core and −1 in the perfect crystal. Its Fermi level is 55% of the way up the gap. In HSE06 the clean cell would itself take up charge at that Fermi level, so the neutral line isn't the true reference there. Its record lists other doubts.", "r²SCAN": 2.64, "HSE06": 2.75, "dielectric-dependent r²SCAN hybrid": 2.79}, {"member": "30° Shockley partial (P core)", "note": "Its charge is −1 at the core and −1 in the perfect crystal. In r²SCAN the clean cell would itself take up charge at that Fermi level, so the neutral line isn't the true reference there. Its record lists other doubts.", "r²SCAN": 1.38, "HSE06": 1.34, "dielectric-dependent r²SCAN hybrid": 1.39}], "agreement": {"margin": 0.03, "all methods": {"on_each_member's_sign": {"agree": 2, "disagree": 0}, "on_each_pair's_order": {"agree": 1, "disagree": 0}}, "HSE06 against r²SCAN": {"on_each_member's_sign": {"agree": 2, "disagree": 0}, "on_each_pair's_order": {"agree": 1, "disagree": 0}, "mean_difference": 0.035, "mean_absolute_difference_as_percent_of_the_mean_size": 3.7, "mean_absolute_difference_in_changes_between_members_as_percent_of_their_mean_size": 11.9}, "dielectric-dependent r²SCAN hybrid against r²SCAN": {"on_each_member's_sign": {"agree": 2, "disagree": 0}, "on_each_pair's_order": {"agree": 1, "disagree": 0}, "mean_difference": 0.08, "mean_absolute_difference_as_percent_of_the_mean_size": 4.0, "mean_absolute_difference_in_changes_between_members_as_percent_of_their_mean_size": 11.1}}}]}